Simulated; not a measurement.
{"formula": "Ba2YInO5", "space_group": "Cmc2_1", "property": "orbital make-up of the electronic states", "method": {"name": "r²SCAN, with Löwdin's projections of the states", "program": "our DFT code", "known_error": "In our tests on 61 crystals, our DFT code and VASP agreed within 0.05 eV on a centre and 1 point on a share nine times in ten, but another choice of orbitals often changes a share by 10 to 60% of itself, and typically moves a centre by 0.1 eV, or by 0.3 for an early metal's d and 0.7 for a metal's p."}, "notes": ["Our DFT code projects the states on free atoms' orbitals, made orthogonal by Löwdin's method, and our own script averages over energy, so counts and shares are approximate.", "A shell's centre is the mean energy of the middle 80% of its filled states, over all its element's atoms, and its marks are the means around their 10% and 90% points. Its count includes its share of the bonds, so a formally empty shell has one too.", "What a shell has below the lowest energy that is counted, as in the 2s bands of N, O and F, is left out, so its count can be short.", "Energies are from the valence-band top, and states are counted down to −12 eV, or −17 for Ba 5p and In 5s. A shell may have gaps between its marks, so its centre is a mean and needn't be a level. Weight in a distant band can pull a mark far out, and the centre too.", "The shares of the highest filled and the lowest empty state are means over any states that are degenerate with them. Those within 0.3 eV can differ, since a flatter band nearby can outweigh that state.", "The empty d shell of Ba is projected on for the shares, and not for the counts.", "The d shells of Ba and Y are wide enough to take in part of the neighbours' states, so their weight in the filled states can be too high.", "These states are calculated without spin–orbit coupling, which would split Ba 5p and In 5p.", "The remaining notes are on the crystal's structure and ground state.", "The gap in r²SCAN is typically 20 to 30% too narrow, by our tests."], "caution": "Some of these results are doubtful; see the notes after them.", "structure": {"cell": {"a": 3.579, "b": 14.394, "c": 11.633}, "sites": [["Ba", "4a", 0, 0.1033, 0], ["Ba", "4a", 0, 0.1434, 0.3968], ["Y", "4a", 0, 0.2171, 0.6766], ["In", "4a", 0, 0.4766, 0.2319], ["O", "4a", 0, 0.055, 0.6467], ["O", "4a", 0, 0.2782, 0.0497], ["O", "4a", 0, 0.3186, 0.2963], ["O", "4a", 0, 0.3722, 0.6927], ["O", "4a", 0, 0.4912, 0.9044]], "relaxed_in": "r²SCAN", "starting_structure": "a calculated one from the Alexandria database"}, "values": {"filled_shells": {"Ba 5p": {"electrons_per_atom": 5.9, "centre_eV": -10.44, "lower_mark_eV": -11.0, "upper_mark_eV": -9.4}, "Y 4d": {"electrons_per_atom": 1.3, "centre_eV": -1.72, "lower_mark_eV": -4.5, "upper_mark_eV": -0.6}, "In 5s": {"electrons_per_atom": 0.6, "centre_eV": -4.45, "lower_mark_eV": -7.3, "upper_mark_eV": -3.6}, "In 5p": {"electrons_per_atom": 0.8, "centre_eV": -2.51, "lower_mark_eV": -4.6, "upper_mark_eV": -1.4}, "O 2p": {"electrons_per_atom": 5.1, "centre_eV": -1.23, "lower_mark_eV": -3.1, "upper_mark_eV": -0.3}}, "shares_within_0.3_eV_of_the_valence_band_top_percent": {"O 2p": 90, "Ba 5d": 3, "Y 4d": 1, "the rest": 5}, "shares_within_0.3_eV_of_the_conduction_band_bottom_percent": {"In 5s": 29, "O 2p": 17, "Ba 5d": 6, "Y 4d": 2, "In 5p": 2, "the rest": 44}, "shares_of_the_highest_filled_state_percent": {"O 2p": 95, "Ba 5d": 1, "the rest": 3}, "shares_of_the_lowest_empty_state_percent": {"In 5s": 28, "O 2p": 13, "Ba 5d": 5, "Y 4d": 2, "In 5p": 1, "the rest": 49}}, "ground_state": {"method": "r²SCAN", "program": "our DFT code", "energy_above_hull_meV_per_atom": 41, "magnetic_order": "none"}, "notes_on_the_results": {"notes": ["The highest energy at which Ba 5p holds most of the states is −9.84 eV, and the next band begins 4.70 eV above that.", "The rest of the states lies in shells that aren't named, such as most elements' outer s, or in no orbital, as between the atoms. At the conduction-band bottom it is so large that the named shells are a poor description. Most metals' empty p shells aren't projected on, so their neighbours' counts and shares take in part of that weight."]}, "run_times": {"this_property": ["Our DFT code, r²SCAN single point with density of states, 2 runs (18 atoms, 147 k-points, 1,280-point k-mesh for the density of states): 76 s to 1.8 min each on 16 vCPUs (AMD EPYC).", "Of these, the runs added for the analysis of the shells (methods run: r²SCAN) used 20 vCPU-minutes.", "Of these, the runs added for the analysis of the band edges (methods run: r²SCAN) used 28 vCPU-minutes.", "A calculation may also rest on runs that weren't added for it."]}}